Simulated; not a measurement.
{"formula": "ZrTiGa2", "space_group": "P4/mmm", "property": "magnetic ground state among collinear orders", "method": {"name": "r²SCAN", "program": "dft", "known_error": "On metals with no moment on V to Ni or in an f shell in our tests, it told rightly whether a magnet has a net moment or is an antiferromagnet in 4 of 7, gave moments to 7 of 18 that have no magnetic order, and made weak magnets' moments several times too large. Its competing phases and elements may have used any of our builds. Put on one zero, their energies agreed within 0.13 meV per atom in nine of ten, but about one magnetic run in fifty ended in another state."}, "notes": ["The moments are spins alone, and a site's is that within a sphere whose radius is about 0.4 of its atom's shortest bond.", "r²SCAN can give a metal moments that are too large, or that the real one lacks, and can choose the wrong order."], "caution": "Some of these results are doubtful; see the notes after them.", "values": {"magnetic_order": "antiferromagnetic", "kind_of_order_is_decided_in_this_method": true, "net_moment_μB_per_formula_unit": 0.0, "site_moments_μB": {"Ti": [0.78, -0.78]}, "list_of_orders": [{"order": "the ground state's order (spins opposed in all of the Ti–Ti pairs at 4.03 Å and half at 4.12 Å)", "energy_meV_per_magnetic_atom": -30}, {"order": "spins opposed in none of the Ti–Ti pairs at 4.03 Å and half at 4.12 Å (0.6 μB on Ti)", "energy_meV_per_magnetic_atom": -15.5}, {"order": "spins opposed in all of the Ti–Ti pairs at 4.03 Å and none at 4.12 Å (0.6 μB on Ti)", "energy_meV_per_magnetic_atom": -5.1}, {"order": "spins opposed in all of the Ti–Ti pairs at 4.03 Å and all at 4.12 Å (0.3 μB on Ti)", "energy_meV_per_magnetic_atom": -2.3}, {"order": "parallel spins (0.3 μB on Ti)", "energy_meV_per_magnetic_atom": 0}]}, "structure": {"cell": {"a": 4.116, "c": 4.064}, "sites": [["Zr", "1a", 0, 0, 0], ["Ti", "1c", 0.5, 0.5, 0], ["Ga", "2e", 0, 0.5, 0.5]], "relaxed_in": "r²SCAN", "starting_structure": "a calculated one from the Alexandria database"}, "ground_state": {"method": "r²SCAN", "program": "dft", "energy_above_hull_meV_per_atom": 88}, "notes_on_the_results": {"notes": ["By their coarse meshes of k-points, the list's energies can be several meV off.", "Spins are opposed in all of the Ti–Ti pairs at 4.06 Å and in half at 4.12 Å. The spins form alternating (101) layers, 2.9 Å apart.", "This is the lowest state found from eight collinear starts. The list's distances and energies, per Ti, are from rougher runs with fewer k-points, on the structure relaxed from parallel spins. With the two compared states relaxed and with the full k-points, this state lies 27 meV per Ti below the state without moments. The list leaves out the state without moments, which lies at +0.6.", "In its magnetic order, a distortion strains the crystal by up to 0.4%, which is averaged out in the structure that is given."]}}